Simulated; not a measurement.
{"formula": "Ba2AcUO6", "space_group": "P2_1/c", "property": "magnetic ground state among collinear orders", "method": {"name": "r²SCAN+U (U = 1 eV on uranium)", "program": "dft", "known_error": "On oxides and halides of Ce and uranium we have tested it on only two measured magnets, which are too few to give its error."}, "notes": ["The moments are spins alone, and a site's is that within a sphere whose radius is about 0.4 of its atom's shortest bond.", "The values with spin–orbit coupling rest on a further run, with no atom moved and the spins started along c. All the others leave it out. A small change in an actinide's spin doesn't show that the coupling matters little.", "The moments on uranium are the spins alone, without the orbital moment, which opposes the spin and is usually as large or larger. The real moments on uranium, and their order, may be quite different, or they may vanish.", "In our tests on UO₂, CeO₂ and CeF₃, the gap in r²SCAN+U was about 1 to 3 eV too narrow (against the measured gaps in Chen and Kaltsoyannis, J. Phys. Chem. C 126, 11426, 2022; Lukens et al., Chemical Science, 2023; and Itoh et al., Journal of Luminescence, 2009).", "With spin–orbit coupling a gap in r²SCAN+U is usually too narrow, so it needn't be nearer the real one than the gap without."], "caution": "Some of these results are doubtful; see the notes after them.", "structure": {"cell": {"a": 6.335, "b": 6.404, "c": 10.962, "beta": 124.91}, "sites": [["Ba", "4e", 0.2596, 0.0344, 0.7495], ["Ac", "2a", 0, 0, 0], ["U", "2d", 0.5, 0, 0.5], ["O", "4e", 0.1739, 0.0345, 0.2693], ["O", "4e", 0.2764, 0.6926, 0.0481], ["O", "4e", 0.3655, 0.2269, 0.0557]], "relaxed_in": "r²SCAN+U (U = 1 eV on uranium)", "starting_structure": "a calculated one from the Alexandria database"}, "values": {"magnetic_order": "ferromagnetic", "kind_of_order_is_decided_in_this_method": false, "net_moment_μB_per_formula_unit": 1.0, "magnetisation_T": 0.064, "site_moments_μB": {"U": 0.91}, "with_spin_orbit": {"sizes_of_spin_moments_μB": {"U": 0.84}, "net_spin_moment_μB_per_formula_unit": 0.95}, "without_it_on_the_same_k_points": {"sizes_of_spin_moments_μB": {"U": 0.91}, "net_spin_moment_μB_per_formula_unit": 1.0}, "list_of_orders": [{"order": "spins opposed in all of the U–U pairs at 6.34 Å, none at 6.38 Å and none at 6.40 Å", "energy_meV_per_magnetic_atom": -0.3}, {"order": "spins opposed in 1/3 of the U–U pairs at 6.34 Å, all at 6.38 Å and none at 6.40 Å", "energy_meV_per_magnetic_atom": -0.3}, {"order": "spins opposed in 2/3 of the U–U pairs at 6.34 Å, half at 6.38 Å and none at 6.40 Å", "energy_meV_per_magnetic_atom": -0.2}, {"order": "spins opposed in 1/3 of the U–U pairs at 6.34 Å, half at 6.38 Å and all at 6.40 Å", "energy_meV_per_magnetic_atom": -0.2}, {"order": "parallel spins", "energy_meV_per_magnetic_atom": 0}]}, "ground_state": {"method": "r²SCAN+U", "program": "dft", "energy_above_hull_meV_per_atom": 0}, "notes_on_the_results": {"notes": ["By their coarse meshes of k-points, the list's energies can be several meV off.", "The lowest orders that were compared lie within 1 meV per magnetic atom of each other, so in this method the crystal would order only below about 10 K, if at all, unless other pairs of spins couple more strongly.", "One compound that might be among its lowest competing phases, Ba₁₇U₁₁O₄₂ (from the Materials Project, space group P-1, with 70 atoms in its primitive cell), went uncalculated, so the energy above the hull may be too low.", "The magnetic order is undecided, since the lowest states are too close to rank with confidence. One of them has opposed spins and no net moment, and the values are for another.", "No state is clearly lower than this one, of those found from nine collinear starts. The list's distances and energies, per U, are from rougher runs with fewer k-points, on the structure relaxed from parallel spins. With the full k-points, and relaxed only where that promised a gain, the best other state lies 0.3 meV per U lower. That is so slight that parallel spins are shown by convention. The gap depends on the order: in r²SCAN+U and on the same k-points, another state, with opposed spins and no net moment, has a gap that is 0.11 eV wider. The list leaves out further states, from −0.1 up.", "The electrons with a U may settle in several states, and this is the lowest that a search found in this cell."]}}